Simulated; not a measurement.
{"formula": "BiPS4", "space_group": "Ibca", "property": "orbital make-up of the electronic states", "method": {"name": "r²SCAN+rVV10, with Löwdin's projections of the states", "program": "our DFT code", "known_error": "In our tests on 61 crystals, our DFT code and VASP agreed within 0.05 eV on a centre and 1 point on a share nine times in ten, but another choice of orbitals often changes a share by 10 to 60% of itself, and typically moves a centre by 0.1 eV, or by 0.3 for an early metal's d and 0.7 for a metal's p."}, "notes": ["Our DFT code projects the states on free atoms' orbitals, made orthogonal by Löwdin's method, and our own script averages over energy, so counts and shares are approximate.", "A shell's centre is the mean energy of the middle 80% of its filled states, over all its element's atoms, and its marks are the means around their 10% and 90% points. Its count includes its share of the bonds, so a formally empty shell has one too.", "Energies are from the valence-band top, and states are counted down to −17 eV. A shell may have gaps between its marks, so its centre is a mean and needn't be a level. Weight in a distant band can pull a mark far out, and the centre too.", "The shares of the highest filled and the lowest empty state are means over any states that are degenerate with them. Those within 0.3 eV can differ, since a flatter band nearby can outweigh that state.", "The rest of the states lies in shells that aren't named, such as most elements' outer s, or in no orbital, as between the atoms.", "These states are calculated without spin–orbit coupling, which would split Bi 6p.", "The remaining notes are on the crystal's structure and ground state.", "Without spin–orbit coupling, the gap in r²SCAN+rVV10 of a compound of Pb, Bi or Po can be far wider than the real one, as it is in PbTe and Bi₂Te₃.", "With spin–orbit coupling a gap in r²SCAN+rVV10 is usually too narrow, so it needn't be nearer the real one than the gap without."], "caution": "The crystal's structure or ground state is in some doubt; see the notes after the results.", "values": {"filled_shells": {"Bi 6s": {"electrons_per_atom": 2.0, "centre_eV": -9.84, "lower_mark_eV": -12.7, "upper_mark_eV": -3.3}, "Bi 6p": {"electrons_per_atom": 2.1, "centre_eV": null, "lower_mark_eV": null, "upper_mark_eV": -1.6}, "P 3p": {"electrons_per_atom": 2.8, "centre_eV": null, "lower_mark_eV": null, "upper_mark_eV": -3.6}, "S 3p": {"electrons_per_atom": 4.5, "centre_eV": -2.28, "lower_mark_eV": -6.1, "upper_mark_eV": -0.4}}, "shares_within_0.3_eV_of_the_valence_band_top_percent": {"S 3p": 96, "Bi 6s": 1, "Bi 6p": 1, "the rest": 2}, "shares_within_0.3_eV_of_the_conduction_band_bottom_percent": {"Bi 6p": 50, "S 3p": 23, "P 3p": 6, "the rest": 20}, "shares_of_the_highest_filled_state_percent": {"S 3p": 97, "Bi 6s": 1, "Bi 6p": 1, "the rest": 1}, "shares_of_the_lowest_empty_state_percent": {"Bi 6p": 53, "S 3p": 18, "P 3p": 6, "the rest": 22}}, "structure": {"cell": {"a": 11.058, "b": 10.6, "c": 19.535}, "sites": [["Bi", "8e", 0, 0.25, 0.1059], ["Bi", "8e", 0, 0.25, 0.3624], ["P", "8c", 0.0366, 0, 0.25], ["P", "8d", 0.25, 0.2814, 0], ["S", "16f", 0.0707, 0.0046, 0.6646], ["S", "16f", 0.0958, 0.1108, 0.4964], ["S", "16f", 0.1409, 0.1584, 0.2578], ["S", "16f", 0.2404, 0.1738, 0.0864]], "relaxed_in": "r²SCAN+rVV10", "starting_structure": "a measured one from the Crystallography Open Database"}, "ground_state": {"method": "r²SCAN+rVV10", "program": "our DFT code", "energy_above_hull_meV_per_atom": 0, "magnetic_order": "none"}, "notes_on_the_results": {"notes": ["Part of Bi 6p lies far down, among the s bands, which pull its lower mark down to −11.0 eV, and can pull its centre too, which comes out at −3.88 eV, so neither is given as a value.", "Part of P 3p lies far down, among the s bands, which pull its lower mark down to −13.1 eV, and can pull its centre too, which comes out at −7.58 eV, so neither is given as a value.", "The remaining notes are on the crystal's structure and ground state.", "An estimate puts this formula's other structure higher. It rests on a stored DFT result in our DFT code's r²SCAN+D4, shifted by a fit to the scale of our DFT code's r²SCAN+rVV10. Only the shift depends on a structure that a learned potential relaxed.", "The ground state's band edges weren't searched for again with spin–orbit coupling, so its gap with that may be too wide."]}, "run_times": {"this_property": ["Our DFT code, r²SCAN+rVV10 single point with density of states (48 atoms, 3×3×3 k-mesh, 6×6×6 k-mesh for the density of states): 2.0 min on 16 vCPUs (AMD EPYC)."]}}